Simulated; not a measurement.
{"formula": "BaSrZnN2", "space_group": "I4mm", "property": "band gap", "method": {"name": "HSE06, without phonons or spin–orbit coupling, but for the values that name the coupling", "program": "dft", "known_error": "In our tests on 150 semiconductors to which it gave 1 to 4 eV, HSE06 missed the measured gap by 0.3 eV on average, and was up to about 1 eV too narrow in ionic ones."}, "notes": ["In our tests on 16 gaps under 4 eV, HSE06 with the coupling was 0.2 eV narrower than measured on average, and it can be 1 eV narrower in an ionic crystal.", "Coordinates of k are in the reciprocal axes of the conventional cell."], "values": {"band_gap_eV": 1.54, "gap_type": "indirect", "valence_top_at": "Γ", "conduction_bottom_at": "zone-boundary point k = (0.5, 0.5, 0)", "least_direct_gap_eV": 1.58, "least_direct_gap_at": "Γ", "band_gap_with_spin_orbit_eV": 1.49}, "structure": {"cell": {"a": 4.03, "c": 12.841}, "sites": [["Ba", "2a", 0, 0, 0], ["Sr", "2a", 0, 0, 0.3144], ["Zn", "2a", 0, 0, 0.6547], ["N", "2a", 0, 0, 0.5131], ["N", "2a", 0, 0, 0.7963]], "relaxed_in": "r²SCAN", "starting_structure": "a calculated one from the Open Quantum Materials Database"}, "ground_state": {"method": "r²SCAN", "program": "dft", "energy_above_hull_meV_per_atom": 33, "band_gap_eV": 0.96, "magnetic_order": "none"}, "notes_on_the_results": {"notes": ["The gap with spin–orbit coupling is HSE06's, less the 0.05 eV that the coupling takes from the gap in r²SCAN on this structure."]}, "run_times": {"this_property": ["HSE06 single point with band energies (5 atoms, 147 k-points, bands at 5 k-points): 18 s on 16 vCPUs (AMD EPYC).", "r²SCAN+SOC single point with band energies (5 atoms, 147 k-points, with a search for the band edges over many further k-points): 13 s on 16 vCPUs (AMD EPYC).", "Together these used 8.3 vCPU-minutes.", "Of these, the runs added for a study of the band edges with spin–orbit coupling (methods run: r²SCAN+SOC) used 3.5 vCPU-minutes.", "A calculation may also rest on runs that weren't added for it."]}}